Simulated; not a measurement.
{"title": "On amorphous SiO₂ with 1.4 free OH per nm², one Si atom takes 2 OiPr", "sort": "removal by an acid", "process": "A model of a step in thermal atomic layer etching. Materials and reagents are varied systematically, so this pair needn't be a known or workable etch.", "surface": "amorphous SiO₂ with 1.4 free OH per nm². The reacting atom is one of the top Si atoms, chosen for its low coordination. It starts with 4 O as neighbours.", "notation": "Each energy is that of its equation's right side less the left, so it's negative where energy is released. What isn't in square brackets is a gas. OiPr is isopropoxide.", "series": [{"series": "On oxides, a metal atom takes 2 OiPr", "what_changes": "the surface", "here": "amorphous SiO₂ with 1.4 free OH per nm²"}, {"series": "On amorphous SiO₂ with 1.4 free OH per nm², one Si atom takes 2 of an anionic ligand", "what_changes": "the ligand", "here": "OiPr"}, {"series": "On amorphous SiO₂ with 1.4 free OH per nm², one Si atom takes one OiPr after another", "what_changes": "their number", "here": 2}], "method": {"slab": "The slab was cut from a glass that the learned potential PET-MAD-S 1.6 quenched from the melt, and that r²SCAN+rVV10 relaxed to zero stress. Its lower part is held, and the cut bonds there are capped with H or OH. That potential chose which silanols to condense, and annealed the top, and r²SCAN+rVV10 then chose among several forms. For this record DFT relaxed all but the 34 held atoms of the slab's 95 (Si₂₉H₈O₅₈), in a periodic cell of 12.05 by 12.04 Å at 91° (1.45 nm²) that is 30 Å high.", "dft": "Plane-wave PAW DFT in our DFT code, with a cutoff of 570 eV (around which the plane waves fade out), the Γ point alone, Gaussian smearing of 0.02 eV and a dipole correction. Each gas is one molecule in a box, at the same cutoff. Structures were converged on r²SCAN+rVV10's own forces, to 0.03 eV/Å unless a doubt says otherwise, by our optimiser, in which a learned potential only chooses the next point. Each energy is then a single point with a search for lower electronic states, magnetic ones included. The values in HSE06-D3(BJ), rev-vdW-DF2, RPBE and ωB97M-V are such single points on r²SCAN+rVV10's structures, and not those methods' own minima or saddles. RPBE has no dispersion term, so can put a state that dispersion binds, as it does a large adsorbed molecule, far too high.", "search": "Each changed surface was searched with the potential PET-MAD-S 1.6, learned from r²SCAN without spin, with D3(BJ) added, in 480 to 576 relaxations from random starts, short hot dynamics, ligands placed anew, hops of anions and hops of protons. Only forms in which every ligand is whole and bonded to the reacting atom, and no other metal atom has moved by over 1.6 Å, were counted. None was counted in which a bridge between two other Si has opened. Those counts include a deeper search, from new starts and with more moves of anions, for the surface with 1 OiPr on its Si atom and 1 H on its O atoms and the surface with 2 OiPr on its Si atom and 2 H on its O atoms. More starts were then made from these states' forms and their relatives' (with other ligands, or more or fewer, on this slab or a like one), and most were first relaxed and ranked with a second learned potential. Such a start led DFT to the given form of [the surface with 2 OiPr on its Si atom and 2 H on its O atoms]. This record's counts and times leave out that ranking, and the starts that weren't kept. Molecules' shapes and spins were searched with the learned potential OrbMol-v2. DFT relaxed the lowest one or few of each, and its own lowest is given. A lower form may exist."}, "known_errors": ["This sort missed our check against whether acetylacetone etches oxide powders continuously, a little or not at all, which tests only an order. Over 9 cases, the energy of an atom's whole removal from one flat face in r²SCAN+rVV10 put 7 of 20 like pairs (35%) in the measured order, where the mark was 75% and chance gives 50%. So these energies alone don't tell which oxides an acid etches. No other acid was tested. Split afterwards, 4 of 6 pairs of one valence were right, but only 3 of the other 14. The likely reason is that these energies lack the entropy of the gas that is used up, and so favour a metal that takes more ligands.", "A search with twice the effort and another seed led DFT to a form of one of the changed surfaces over 0.1 eV lower in 11 of 46 repeated cases (by up to 1.33 eV). Those repeats were made without any deeper search. On halides, slabs with 1.5 to 2.1 times the atoms changed 12 cases' energies by 0.076 eV on average (2.1% of their mean size), and by at most 0.22. VASP, on the same structures and where it found the same total moments, changed 26 cases' energies by 0.035 eV on average (1.3% of their mean size), and by at most 0.18. A finer k-mesh changed 24 cases' energies by 0.007 eV on average (0.2% of their mean size), and by at most 0.08.", "With two or more ligands on the atom, one search alone can miss a far lower form. ", "Molecules and crystals passed our check of the changes between like cases, against measured or tabulated enthalpies, which include the vibrations that these energies lack. r²SCAN+rVV10's mean errors, with their shares of the enthalpies' mean size, were 0.17 eV (5%) for 19 sublimations of halides, 0.10 eV (9%) for 13 gaseous dimers and adducts, 0.31 eV (33%) for 9 gas reactions that each exchange two to four F for Cl (half of it from InF₃ alone) and 0.33 eV (35%) for 4 reactions that form gaseous acetylacetonates. In the first two groups its values mostly lie above the enthalpies. On r²SCAN+rVV10's structures the four shares were 4, 8, 50 and 52% in HSE06-D3(BJ); 11, 10, 39 and 46% in rev-vdW-DF2; 43, 42, 41 and 53% in RPBE; 4, 5, 35 and 24% in ωB97M-V.", "Energies are electronic ones, extrapolated to no smearing, with no zero-point, thermal or entropy terms and no spin–orbit coupling. They hold for this slab and coverage, and the slab's size wasn't varied for this case.", "These are differences between minima. No barrier was calculated, nor any decomposition of the ligands, and each gas is the one written molecule, though some would condense or form larger ones."], "doubts": ["This is one patch of 1.5 nm² of one glass, whose sites differ from each other and from other patches'. It has strained small rings, and hollows about 5 Å deep. Its two silanols are a vicinal pair, with no hydrogen bond. One top Si is strongly flattened, and may be unusually reactive.", "The reacting Si is in a strained three-membered ring, so it's probably more reactive than most of a silica surface."], "values": [{"quantity": "energy to take up the last ligand from its acid", "definition": "[the surface with 1 OiPr on its Si atom and 1 H on its O atoms] + iPrOH → [the surface with 2 OiPr on its Si atom and 2 H on its O atoms]", "eV": {"r²SCAN+rVV10": -1.09, "HSE06-D3(BJ)": -1.05, "rev-vdW-DF2": -1.0, "RPBE": -0.32, "ωB97M-V": -1.09}, "agreement": "The 4 methods with dispersion agree on the sign, and span 0.09 eV, or 8% of r²SCAN+rVV10's value. RPBE, without dispersion, has the same sign as r²SCAN+rVV10."}], "notes": ["In the search for the surface with 1 OiPr on its Si atom and 1 H on its O atoms, the learned potential met a form 0.50 eV below its own lowest, in which a bridge between two other Si had opened, and which DFT didn't calculate. That form was passed over, so the state may be metastable.", "With 2 OiPr, 1 of the surface's own O has changed site. That state's energy includes this, on which the methods can differ much."], "states": {"about": "All of these are r²SCAN+rVV10's, unless a key names another method. An atom's number is its place in the cell, and a bonded neighbour is any atom within about 1.3 times the sum of the covalent radii. A slab's gap and edges are those of the whole thin slab at its k-points, surface states and underside included, so they aren't the material's own. The dipole is the whole cell's, and is positive where its positive end is on top. Numbers differ from state to state. Positions are those of the reacting atom, its ligands and their bonded neighbours, or of the atoms around a vacancy, with the vacuum along +z.", "each": [{"state": "the starting surface", "formula": "Si₂₉H₈O₅₈", "bonded_neighbours_Å": {"Si79": "O94 1.62, O70 1.62, O68 1.65, O80 1.67"}, "bonds_that_tie_it_to_the_surface_Å": {"Si79": [1.62, 1.65, 1.67]}, "bader_charges_e": {"Si79": 3.34}, "gap_eV": {"r²SCAN+rVV10": 5.78, "HSE06-D3(BJ)": 6.88}, "band_edges_from_the_vacuum_eV": {"r²SCAN+rVV10": {"highest_filled": -7.85, "lowest_empty": -2.07}, "HSE06-D3(BJ)": {"highest_filled": -8.77, "lowest_empty": -1.89}}, "dipole_e_Å": -0.31, "positions_Å": "O68 11.74 6.12 13.35; O70 9.80 6.16 15.10; Si79 11.40 6.35 14.95; O80 12.15 7.78 15.38; O94 12.05 5.18 15.87"}, {"state": "the surface with 1 OiPr on its Si atom and 1 H on its O atoms", "formula": "Si₂₉C₃H₁₆O₅₉", "other_starts_relaxed_by_dft_lie_higher_by_eV": [0.0, 0.05, 0.06], "bonded_neighbours_Å": {"Si79": "O70 1.61, O94 1.63, O96 1.63, O68 1.64", "H107": "O80 0.97"}, "bonds_that_tie_it_to_the_surface_Å": {"Si79": [1.61, 1.64]}, "ligands'_bonds_to_metal_atoms_Å": ["OiPr: O96–Si79 1.63"], "rise_from_its_starting_place_Å": -0.32, "bader_charges_e": {"Si79": 3.33, "O96": -1.42, "sum over the ligands": -0.82}, "gap_eV": {"r²SCAN+rVV10": 5.74, "HSE06-D3(BJ)": 6.82}, "dipole_e_Å": -0.44}, {"state": "the surface with 2 OiPr on its Si atom and 2 H on its O atoms", "formula": "Si₂₉C₆H₂₄O₆₀", "other_starts_relaxed_by_dft_lie_higher_by_eV": [0.24, 0.34, 0.37, 0.41], "bonded_neighbours_Å": {"Si79": "O70 1.60, O109 1.63, O68 1.63, O98 1.64", "H96": "O94 0.97", "H97": "O94 0.97"}, "bonds_that_tie_it_to_the_surface_Å": {"Si79": [1.6, 1.63]}, "ligands'_bonds_to_metal_atoms_Å": ["OiPr: O98–Si79 1.64", "OiPr: O109–Si79 1.63"], "rise_from_its_starting_place_Å": -0.02, "bader_charges_e": {"Si79": 3.34, "O98": -1.41, "O109": -1.43, "sum over the ligands": -1.63}, "gap_eV": {"r²SCAN+rVV10": 5.67, "HSE06-D3(BJ)": 6.69}, "band_edges_from_the_vacuum_eV": {"r²SCAN+rVV10": {"highest_filled": -6.93, "lowest_empty": -1.25}, "HSE06-D3(BJ)": {"highest_filled": -7.79, "lowest_empty": -1.1}}, "dipole_e_Å": 0.19, "positions_Å": "O68 11.76 5.87 13.57; O70 9.55 4.94 14.75; Si79 11.11 5.26 14.94; O94 10.24 0.67 15.98; H96 10.39 1.62 16.16; H97 11.09 0.21 15.95; O98 11.24 6.40 16.11; C99 10.40 6.45 17.30; C100 11.15 5.85 18.47; C101 10.00 7.89 17.53; H102 9.50 5.86 17.10; H103 12.09 6.38 18.63; H104 11.37 4.80 18.30; H105 10.55 5.94 19.38; H106 9.27 7.94 18.34; H107 10.87 8.49 17.81; H108 9.55 8.31 16.63; O109 11.78 3.85 15.41; C110 13.17 3.49 15.54; C111 13.82 4.20 16.71; C112 13.25 1.98 15.67; H113 13.69 3.77 14.62; H114 13.37 3.91 17.65; H115 14.88 3.94 16.74; H116 13.75 5.28 16.61; H117 12.71 1.50 14.85; H118 14.29 1.65 15.63; H119 12.83 1.65 16.63"}, {"state": "iPrOH", "formula": "C₃H₈O", "bonded_neighbours_Å": {"H1": "O2 0.96"}, "bader_charges_e": {"H1": 0.55, "O2": -1.11}}]}, "run_times": ["r²SCAN+rVV10 relaxation in our DFT code, with the learned potential PET-MAD choosing the steps, 10 runs (95 to 119 atoms): 56 to 194 s each on 16 vCPUs (AMD EPYC, AMD EPYC 9755, Intel Xeon).", "r²SCAN+rVV10 single point in our DFT code, with a search for lower electronic states, 10 runs (95 to 119 atoms): 61 to 140 s each on 16 vCPUs (AMD EPYC, AMD EPYC 9755, Intel Xeon).", "search for low forms with the learned potential PET-MAD and D3(BJ), 7 runs (95 to 119 atoms): 2,019 to 6,068 s each on 16 vCPUs (AMD EPYC).", "rev-vdW-DF2 single point in our DFT code, with a search for lower electronic states, 3 runs (95 to 119 atoms): 56 to 86 s each on 16 vCPUs (AMD EPYC, AMD EPYC 9755, Intel Xeon).", "RPBE single point in our DFT code, with a search for lower electronic states, 3 runs (95 to 119 atoms): 34 to 58 s each on 16 vCPUs (AMD EPYC, AMD EPYC 9755, Intel Xeon).", "HSE06-D3(BJ) single point in our DFT code, with a search for lower electronic states (95 atoms): 17 s on one H200.", "ωB97M-V single point in our DFT code, with a search for lower electronic states (95 atoms): 24 s on one H200.", "HSE06-D3(BJ) single point in our DFT code, with a search for lower electronic states, 2 runs (107 to 119 atoms): 14 to 18 s each on one H100.", "ωB97M-V single point in our DFT code, with a search for lower electronic states, 2 runs (107 to 119 atoms): 29 to 34 s each on one H100.", "search for a molecule's low forms with the learned potential OrbMol-v2 (12 atoms): 19 s on 8 vCPUs (AMD EPYC).", "r²SCAN+rVV10 relaxation of a molecule in our DFT code, with the learned potential OrbMol-v2 choosing the steps (12 atoms): 18 s on 16 vCPUs (AMD EPYC).", "r²SCAN+rVV10 single point of a molecule in our DFT code, with a search for lower electronic states (12 atoms): 40 s on 8 vCPUs (AMD EPYC).", "rev-vdW-DF2 single point of a molecule in our DFT code, with a search for lower electronic states (12 atoms): 24 s on 8 vCPUs (AMD EPYC).", "RPBE single point of a molecule in our DFT code, with a search for lower electronic states (12 atoms): 14 s on 8 vCPUs (AMD EPYC).", "HSE06-D3(BJ) single point of a molecule in our DFT code, with a search for lower electronic states (12 atoms): 32 s on 8 vCPUs (AMD EPYC).", "a run of our DFT code that needed more memory (12 atoms): 41 s on 8 vCPUs (AMD EPYC).", "ωB97M-V single point of a molecule in our DFT code, with a search for lower electronic states (12 atoms): 16 s on one H200."]}